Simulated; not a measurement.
{"formula": "Mg2Zr2Ag", "space_group": "I4/mmm", "property": "relaxed structure and formation energy", "method": {"name": "r²SCAN", "program": "dft", "known_error": "On alloys and other crystals with few anions or none in our tests, it missed measured formation enthalpies by 0.05 eV per atom and volumes by 1.5% on average. Its competing phases and elements may have used one too. Put on one zero, their energies agreed within 0.13 meV per atom in nine of ten, but about one magnetic run in fifty ended in another state."}, "notes": ["A learned potential took the relaxation's first steps, and DFT finished it. No distortion of lower symmetry was looked for, except any that an order of spins or orbitals brings, so the crystal may be unstable against one.", "The hull is built from a list of measured and predicted phases of these elements, in the same method. Most of those were relaxed by a learned potential and then loosely by DFT, which in a few left the potential's cell as it was.", "In our tests the cohesive energies of 22 transition metals missed by 0.4 eV per atom on average, and a compound carries its elements' errors in proportion.", "The states at the Fermi level are averaged over about 0.1 eV.", "The formation energy is relative to hcp Mg, ω-Zr (lower in r²SCAN than its usual form) and fcc Ag.", "Our list of phases has no other structure of this formula, so none was compared."], "structure": {"cell": {"a": 3.136, "c": 21.47}, "sites": [["Mg", "4e", 0, 0, 0.4161], ["Zr", "4e", 0, 0, 0.1982], ["Ag", "2a", 0, 0, 0]], "relaxed_in": "r²SCAN", "before_relaxation": {"source": "a calculated one from the Alexandria database", "space_group": "I4/mmm", "cell": {"a": 3.138, "c": 21.611}, "sites": [["Mg", "4e", 0, 0, 0.4143], ["Zr", "4e", 0, 0, 0.1981], ["Ag", "2a", 0, 0, 0]]}}, "values": {"formation_energy_eV_per_atom": -0.094, "energy_above_hull_meV_per_atom": 2, "cohesive_energy_eV_per_atom": 3.63, "band_gap_eV": 0.0, "states_at_fermi_level_per_eV_per_atom": 0.64, "unenhanced_sommerfeld_coefficient_mJ_per_K2_per_mol_of_atoms": 1.5, "density_g_per_cm3": 5.33, "volume_Å3_per_atom": 21.12, "magnetic_order": "none", "dimensions_of_bonding": 3, "is_polar": false, "nearest_neighbours_Å": {"Mg–Ag": 2.86, "Zr–Zr": 3.14}, "neighbours": {"Mg": "4 Ag at 2.86 Å, 4 Mg at 3.14 Å and 4 Zr at 3.31 Å", "Zr": "8 Zr at 3.14 Å and 4 Mg at 3.31 Å [cuboctahedron]", "Ag": "8 Mg at 2.86 Å and 4 Ag at 3.14 Å [cuboctahedron]"}, "lowest_mixture_of_other_formulas": [{"formula": "Mg2Ag", "space_group": "Fd-3m", "share_of_atoms": 0.6, "formation_energy_eV_per_atom": -0.16, "structure_is_from": "Alexandria"}, {"formula": "Zr", "share_of_atoms": 0.4}], "energy_above_that_mixture_meV_per_atom": 2}, "notes_on_the_results": {"notes": ["The relaxed crystal is itself among the listed phases, one from Alexandria.", "No lower state came from starting with parallel or opposed spins."]}, "run_times": {"relaxation_and_ground_state": ["The learned potential PET-MAD, first guess at the structure, which DFT may not use (5 atoms): 12 s on 4 vCPUs (AMD EPYC).", "r²SCAN single point, 10 runs: from 6 s (5 atoms, 288 k-points, light settings) to 24 s (10 atoms, 144 k-points, spin-polarised, light settings) on 4 vCPUs (AMD EPYC), summing to 2.3 min.", "r²SCAN single point (10 atoms, 196 k-points, spin-polarised, light settings): 14 s on 16 vCPUs (AMD EPYC).", "r²SCAN relaxation (5 atoms, 400 k-points, 5 steps): 18 s on 4 vCPUs (AMD EPYC).", "r²SCAN single point with band energies (5 atoms, 400 k-points, bands at 198 k-points): 13 s on 4 vCPUs (AMD EPYC).", "Together these used 16 vCPU-minutes."]}}